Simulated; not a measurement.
{"formula": "Ag2BiO3", "space_group": "Pnn2", "property": "point defect", "of": {"defect": "N on O's site", "site": ["O", "4c", 0.1969, 0.8214, 0.8186]}, "method": {"name": "r²SCAN supercell at one k-point, searched from several starting structures in PBEsol, corrected for its size, and set against HSE06's band edges", "program": "VASP 6.6.1, with our DFT code for the band edges and the permittivity, and pydefect 0.10.1 for the correction", "known_error": "Twenty-four acceptors' levels were 0.26 eV from measured ones on average, and mostly too deep; formation energies were 0.5 eV off for Schottky and Frenkel pairs, nearly all in halides, and a like calculation of neutral oxygen vacancies was 0.8 eV off."}, "notes": ["The remaining notes are on the crystal's structure and ground state.", "r²SCAN puts Cu's and Ag's filled d levels too high, so such a compound's gap is typically 0.8 to 1.5 eV too narrow, and can close."], "caution": "Some of these results are doubtful; see the notes after them.", "structure": {"cell": {"a": 6.041, "b": 6.302, "c": 9.595}, "sites": [["Ag", "4c", 0.0278, 0.2532, 0], ["Ag", "4c", 0.2467, 0.0011, 0.2569], ["Bi", "2a", 0, 0, 0.6459], ["Bi", "2b", 0, 0.5, 0.3554], ["O", "4c", 0.1085, 0.7139, 0.5075], ["O", "4c", 0.1738, 0.6844, 0.1968], ["O", "4c", 0.1969, 0.8214, 0.8186]], "relaxed_in": "r²SCAN", "starting_structure": "a measured one from the Crystallography Open Database"}, "values": {"host_band_gap_eV": 1.58, "stable_charges": [3, 2, -1], "transition_levels": [{"charges": "+3/+2", "above_valence_band_eV": 0.17, "below_conduction_band_eV": 1.41}, {"charges": "+2/-1", "above_valence_band_eV": 0.5, "below_conduction_band_eV": 1.08}], "formation_energy_with_fermi_level_at_valence_band_top_eV": {"+3": 3.58, "+2": 3.75, "+1": 4.43, "0": 5.05, "-1": 5.26}, "formation_energy_with_fermi_level_in_mid_gap_eV": 4.47, "growth_for_these_energies": {"chemical_potentials_from_elements_at_0_K_eV": {"N": -1.21, "O": -0.21}, "in_equilibrium_with": ["solid Bi₄O₇ from the Materials Project", "solid Ag₂₅Bi₃O₁₈ from the Materials Project", "solid Bi₅O₇(NO₃) from the Materials Project"]}, "unpaired_electrons": {"+3": 0, "+2": 1, "-1": 0}}, "ground_state": {"method": "r²SCAN", "program": "our DFT code", "energy_above_hull_meV_per_atom": 0, "magnetic_order": "none"}, "notes_on_the_results": {"notes": ["Charges from +3 to −1 were calculated, in a supercell of 96 atoms whose images lie 12.1 Å apart. There, at one mean-value k-point, away from Γ, VASP relaxed 22 defect structures with PBEsol, and then, with r²SCAN, the best at each charge that the defect held. A relaxation stops, often at its first step in the second functional, once it is predicted to gain under 4 meV more in the first or 8 meV in the second, and that gain is counted. One that runs out of steps may have up to 50 meV left. The size correction (after Kumagai and Oba) uses a static permittivity of 20 to 23 by axis. Of three sites it is on the one that is lowest at a charge of −1, by 0.06 and 0.40 eV in PBEsol. Its other charges were started only there, and on another site its levels may differ.", "Aligned by the mean electrostatic potential, HSE06's valence-band top lies 0.46 eV below r²SCAN's, and its conduction-band bottom 0.18 eV above r²SCAN's, whose gap is 0.94 eV with the supercell's settings. These values leave out spin–orbit coupling, which narrows the ground state's gap by 0.04 eV. Unless it is said below, a deep level stays put while those edges move, so its depth changes by that edge's shift.", "The level (+2/−1) takes more than one electron at once (negative U), and there the charge +1 lies 0.18 eV higher and 0 lies 0.30 eV higher.", "At a charge of −1, it has 2 Ag at 2.07 to 2.13 Å and 2 Bi at 2.19 to 2.28 Å, where O had 2 Ag at 2.13 to 2.26 Å and 2 Bi at 2.18 to 2.33 Å. At a charge of +2, with one unpaired electron and 79% of the atoms' spin on one N and one O, it has 1 O at 1.23 Å and 2 Ag at 2.05 to 2.13 Å, where O had 2 Ag at 2.13 to 2.26 Å and 2 Bi at 2.18 to 2.33 Å (of which 2 Bi are now 3.41 Å away), and lies 1.2 Å off the site, and one O atom has moved 2.7 Å towards the defect's site. At a charge of +3, it has 1 O at 1.22 Å and 2 Ag at 2.04 to 2.13 Å, where O had 2 Ag at 2.13 to 2.26 Å and 2 Bi at 2.18 to 2.33 Å (of which 2 Bi are now 3.35 to 3.48 Å away), and lies 1.3 Å off the site, and one O atom has moved 2.7 Å towards the defect's site.", "By these energies the crystal can't form from O₂ at 1000 K and 1 bar (−1.10 eV for O), so the growth that needs the least of that gas is taken, whether or not it is the best.", "The following capture's numbers are only for information, and aren't settled, since its level may in truth be shallow. At a charge of 0 the defect can capture an electron from the conduction-band bottom, which frees 1.38 eV. The atoms then rearrange, by 24.3 amu^½ Å in mass-weighted distance, and give 1.47 eV to phonons, which is more than that, so it gives off no light. An atom moves by 1.5 Å or more, so that distance is too long if a like site lies nearer. By the forces that set off that motion, the phonons' mean energy is 18 meV, and so the Huang–Rhys factor is 82. The two states' parabolas cross 0.00 eV up, which is the classical barrier to capture without light. Any error in HSE06's gap passes into these energies. This capture is at the level (0/−1), 0.21 eV above the valence-band top and 1.38 eV below the conduction-band bottom. That isn't among the levels above, since the state at a charge of 0 misses being stable by 0.30 eV where it comes nearest. In that state, with one unpaired electron and 81% of the atoms' spin on one N and one O, it has 1 O at 1.24 Å and 2 Ag at 2.10 to 2.13 Å, where O had 2 Ag at 2.13 to 2.26 Å and 2 Bi at 2.18 to 2.33 Å (of which 2 Bi are now 3.39 to 3.42 Å away), and lies 1.2 Å off the site, and one O atom has moved 2.7 Å towards the defect's site.", "That near the valence-band top, and at so high a charge, (+3/+2) may not lie in the gap at all, given the error of the correction for the cell's size.", "The level (+3/+2) lies inside r²SCAN's own valence band, and would leave the gap if it moved with that edge to HSE06's. Only the nearest neighbours are listed, so longer bonds may be left out."]}, "run_times": {"this_property": ["Our DFT code, r²SCAN single point (24 atoms, 24 k-points): 17 s on 4 vCPUs (AMD EPYC).", "Our DFT code, HSE06 single point with band energies (24 atoms, 54 k-points, bands at 4 k-points): 5.7 min on 16 vCPUs (AMD EPYC).", "Our DFT code, r²SCAN single point with band energies (24 atoms, 75 k-points, bands at 4 k-points): 41 s on 4 vCPUs (AMD EPYC).", "Our DFT code, r²SCAN DFPT Γ-point phonons, permittivity and Born charges with their ground state (24 atoms, 72 k-points, further k-points of its own for the field's response): 3.7 min on 16 vCPUs (AMD EPYC).", "pydefect, finite-size charge corrections, 26 runs: 2 to 3 s each on 4 vCPUs (AMD EPYC), summing to 68 s.", "Its runs, timed or not, include those on the perfect crystal, and any on an element, but not those behind its hull of competing phases."]}}